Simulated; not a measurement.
{"formula": "La3ScO6", "space_group": "Cmc2_1", "property": "electronic permittivity and Born charges", "method": {"name": "HSE06 perturbation theory, with the ions held, on the structure from r²SCAN", "program": "dft", "known_error": "In our tests of HSE06 on 19 crystals without moments, the electronic permittivity was typically 2% from the measured one, and at worst 35% too low."}, "notes": ["The indices and the reflectance, at normal incidence, hold well below the gap and above the vibrations, and the polarisability is by Clausius and Mossotti's relation. A single permittivity is a mean over directions, and the single index and the reflectance follow from the mean electronic permittivity. The principal indices are listed lowest first, and the birefringence is their spread.", "Tensors have x along a and y in the plane of a and b, and a Born tensor is that of the atom at its site's listed position, with a row for each direction of the field. An element's sites are numbered in the structure's order.", "The structure's stability wasn't tested in HSE06.", "The remaining notes are on the crystal's structure and ground state.", "The gap in r²SCAN is typically 20 to 30% too narrow, by our tests."], "values": {"electronic_permittivity": 3.84, "refractive_index": 1.96, "principal_refractive_indices": [1.952, 1.958, 1.972], "birefringence": 0.02, "reflectance_below_the_gap": 0.105, "electronic_polarisability_Å3_per_formula_unit": 18.9, "electronic_permittivity_tensor": [[3.83, 0, 0], [0, 3.81, 0], [0, 0, 3.89]], "born_charges_e": [{"site": "La1", "mean": 3.94, "tensor": [[3.75, 0, 0], [0, 4.06, -0.12], [0, -0.13, 4.01]]}, {"site": "La2", "mean": 4.04, "tensor": [[4.19, 0.41, 0.27], [0.37, 3.95, -0.07], [0.18, -0.05, 3.97]]}, {"site": "Sc", "mean": 3.14, "tensor": [[2.84, 0, 0], [0, 3.01, -0.06], [0, 0.07, 3.58]]}, {"site": "O1", "mean": -2.59, "tensor": [[-2.24, 0, 0], [0, -2.43, -0.11], [0, -0.12, -3.08]]}, {"site": "O2", "mean": -2.41, "tensor": [[-2.28, 0, 0], [0, -2.74, -0.01], [0, 0.01, -2.22]]}, {"site": "O3", "mean": -2.43, "tensor": [[-2.48, 0.44, -0.06], [0.46, -2.55, -0.19], [0.03, -0.22, -2.27]]}, {"site": "O4", "mean": -2.64, "tensor": [[-2.74, -0.08, -0.17], [-0.06, -2.35, -0.19], [-0.15, -0.17, -2.85]]}]}, "structure": {"cell": {"a": 9.439, "b": 11.848, "c": 5.83}, "sites": [["La", "4a", 0, 0.1046, 0], ["La", "8b", 0.1948, 0.393, 0.0387], ["Sc", "4a", 0, 0.3117, 0.5695], ["O", "4a", 0, 0.284, 0.2276], ["O", "4a", 0, 0.4599, 0.7304], ["O", "8b", 0.1539, 0.239, 0.7431], ["O", "8b", 0.1598, 0.0124, 0.2714]], "relaxed_in": "r²SCAN", "starting_structure": "a calculated one from the Alexandria database"}, "ground_state": {"method": "r²SCAN", "program": "dft", "energy_above_hull_meV_per_atom": 62, "magnetic_order": "none"}, "notes_on_the_results": {"notes": ["The remaining notes are on the crystal's structure and ground state.", "Another structure of this formula, one from the Materials Project in space group R-3, lies 18 meV per atom below the crystal."]}, "run_times": {"this_property": ["HSE06 single point (20 atoms, 8 k-points): 18 s on 16 vCPUs (AMD EPYC).", "HSE06 DFPT permittivity and Born charges with their ground state (20 atoms, 8 k-points, further k-points of its own for the field's response): 51 s on 16 vCPUs (AMD EPYC).", "Together these used 18 vCPU-minutes."]}}